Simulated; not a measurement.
{"formula": "HoAlO3", "space_group": "Pnma", "property": "electric field gradients and quadrupole couplings", "method": {"name": "r²SCAN", "program": "our DFT code", "known_error": "In our tests on 74 crystals, 83 quadrupole couplings of various elements lay typically 10% from the measured ones, and within 25% four times in five, though small ones can be far off."}, "notes": ["The gradients are for atoms at rest. Vzz is the tensor's principal value of largest size. A coupling is the size of eQVzz/h, for the isotope's tabulated quadrupole moment Q (Stone, IAEA, INDC(NDS)-0833, 2021). A site's number counts its element's sites in the structure's order.", "Any hyperfine field from the 4f moments of Ho is left out.", "The remaining notes are on the crystal's structure and ground state.", "Ho is calculated as trivalent, with its 4f electrons held in the core, so their moment and levels are left out. Its PAW file is pslibrary's, regenerated with an added f projector that was set by agreement with VASP.", "The gap in r²SCAN is usually too narrow, but the 4f levels that are left out, above all Pr's and Tb's, can really lie inside a wide gap, and make the real one narrower still."], "caution": "Some of these results are doubtful; see the notes after them.", "values": {"sites": {"Ho": {"Vzz_1e21_V_per_m2": null}, "Al": {"Vzz_1e21_V_per_m2": 0.42, "asymmetry": 0.46, "Vzz_axis": "towards a neighbouring O", "isotope": "27Al", "quadrupole_coupling_size_MHz": 1.47, "highest_NQR_line_MHz": 0.425}, "O1": {"Vzz_1e21_V_per_m2": 2.91, "asymmetry": 0.4, "isotope": "17O", "quadrupole_coupling_size_MHz": 1.8, "highest_NQR_line_MHz": 0.526}, "O2": {"Vzz_1e21_V_per_m2": -2.78, "asymmetry": 0.98, "isotope": "17O", "quadrupole_coupling_size_MHz": 1.72, "highest_NQR_line_MHz": 0.457}}}, "structure": {"cell": {"a": 5.322, "b": 7.346, "c": 5.146}, "sites": [["Ho", "4c", 0.0567, 0.25, 0.4863], ["Al", "4a", 0, 0, 0], ["O", "4c", 0.4764, 0.25, 0.588], ["O", "8d", 0.2048, 0.5463, 0.7044]], "relaxed_in": "r²SCAN", "starting_structure": "a measured one from the Crystallography Open Database"}, "ground_state": {"method": "r²SCAN", "program": "our DFT code", "energy_above_hull_meV_per_atom": 0, "magnetic_order_without_4f_moments": "none"}, "notes_on_the_results": {"notes": ["In 10²¹ V/m², Vzz comes out as −14.7 (asymmetry 0.18) at Ho. That isn't given as a value, since the 4f electrons are frozen as a round shell, which leaves out their own gradient.", "By Löwdin's projections, Al's p orbital along the axis of Vzz holds 0.45 electrons, and the two across it 0.45 each on average. These counts move charge from anions to cations, so they compare only between sites with like neighbours, and to about 0.03 electron. In our tests an imbalance of under 0.2 electron followed the gradient poorly.", "Where the asymmetry is near 1, Vzz's sign and axis say little.", "The remaining notes are on the crystal's structure and ground state.", "Learned potentials relaxed some other structures of this formula and put them higher, and DFT didn't calculate them, so one may still be lower."]}, "run_times": {"this_property": ["Our DFT code, r²SCAN single point with electric field gradients (20 atoms, 200 k-points): 16 s on 4 vCPUs (AMD EPYC).", "Our DFT code, r²SCAN single point (20 atoms, 200 k-points): 27 s on 4 vCPUs (AMD EPYC).", "Together these used 2.9 vCPU-minutes."]}}